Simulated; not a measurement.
{"formula": "IrV2S6", "space_group": "P-1", "property": "orbital make-up of the electronic states", "method": {"name": "r²SCAN+rVV10, with Löwdin's projections of the states", "program": "our DFT code", "known_error": "In our tests on 61 crystals, our DFT code and VASP agreed within 0.05 eV on a centre and 1 point on a share nine times in ten, but another choice of orbitals often changes a share by 10 to 60% of itself, and typically moves a centre by 0.1 eV, or by 0.3 for an early metal's d and 0.7 for a metal's p."}, "notes": ["Our DFT code projects the states on free atoms' orbitals, made orthogonal by Löwdin's method, and our own script averages over energy, so counts and shares are approximate.", "A shell's centre is the mean energy of the middle 80% of its filled states, over all its element's atoms, and its marks are the means around their 10% and 90% points. Its count includes its share of the bonds, so a formally empty shell has one too.", "Energies are from the valence-band top, and states are counted down to −12 eV, or −17 for V 3d and S 3p. A shell may have gaps between its marks, so its centre is a mean and needn't be a level. Weight in a distant band can pull a mark far out, and the centre too.", "The shares of the highest filled and the lowest empty state are means over any states that are degenerate with them. Those within 0.3 eV can differ, since a flatter band nearby can outweigh that state.", "The rest of the states lies in shells that aren't named, such as most elements' outer s, or in no orbital, as between the atoms. Most metals' empty p shells aren't projected on, so their neighbours' counts and shares take in part of that weight.", "These states are calculated without spin–orbit coupling, which would split Ir 5d.", "The remaining notes are on the crystal's structure and ground state.", "Without a U, the gap in r²SCAN+rVV10 of a compound with moments on an open d shell can be several times too narrow.", "r²SCAN+rVV10 can choose the wrong magnetic order, or give one to a crystal that really has none."], "values": {"filled_shells": {"Ir 5d": {"electrons_per_atom": 7.4, "centre_eV": -3.67, "lower_mark_eV": -6.0, "upper_mark_eV": -1.0}, "V 3d": {"electrons_per_atom": 3.7, "centre_eV": -2.68, "lower_mark_eV": -6.8, "upper_mark_eV": -0.5}, "S 3p": {"electrons_per_atom": 4.4, "centre_eV": -3.33, "lower_mark_eV": -5.8, "upper_mark_eV": -1.0}}, "shares_within_0.3_eV_of_the_valence_band_top_percent": {"S 3p": 49, "V 3d": 41, "Ir 5d": 8, "the rest": 2}, "shares_within_0.3_eV_of_the_conduction_band_bottom_percent": {"V 3d": 70, "S 3p": 22, "Ir 5d": 5, "the rest": 3}, "shares_of_the_highest_filled_state_percent": {"S 3p": 65, "V 3d": 23, "Ir 5d": 10, "the rest": 2}, "shares_of_the_lowest_empty_state_percent": {"V 3d": 71, "S 3p": 19, "Ir 5d": 8, "the rest": 2}}, "structure": {"cell": {"a": 6.743, "b": 7.71, "c": 7.74, "alpha": 65.91, "beta": 77.1, "gamma": 64.33}, "sites": [["Ir", "2i", 0.2434, 0.0136, 0.4773], ["V", "2i", 0.0782, 0.7005, 0.7991], ["V", "2i", 0.3597, 0.3344, 0.1651], ["S", "2i", 0.032, 0.576, 0.1667], ["S", "2i", 0.1244, 0.7551, 0.4912], ["S", "2i", 0.2377, 0.9055, 0.8162], ["S", "2i", 0.2795, 0.0838, 0.1477], ["S", "2i", 0.3912, 0.2338, 0.489], ["S", "2i", 0.4535, 0.4425, 0.8447]], "relaxed_in": "r²SCAN+rVV10", "starting_structure": "a calculated one from the Alexandria database"}, "ground_state": {"method": "r²SCAN+rVV10", "program": "our DFT code", "energy_above_hull_meV_per_atom": 61, "magnetic_order": "antiferromagnetic", "kind_of_order_is_decided_in_this_method": false}, "notes_on_the_results": {"notes": ["The remaining notes are on the crystal's structure and ground state.", "The crystal's relaxation began in space group C2/m with 9 atoms in the primitive cell, and didn't keep that symmetry.", "Against the structure on which the magnetic orders were first compared, the lowest one's relaxation shifts atoms by up to 0.41 Å."]}, "run_times": {"this_property": ["Our DFT code, r²SCAN+rVV10 single point with density of states (36 atoms, 48 k-points, 320-point k-mesh for the density of states, spin-polarised): 15 min on 16 vCPUs (AMD EPYC)."]}}